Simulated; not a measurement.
{"formula": "AuIn2", "space_group": "Fm-3m", "property": "relaxed structure and ground state", "method": {"name": "PBEsol", "program": "dft", "in_general": "The crystal is relaxed with density functional theory in a plane-wave PAW code, using PBEsol, a GGA functional, with spin. DFT starts from a learned potential's guess (PET-MAD or PET-OMat) where that lies near the starting structure, and from the starting structure too where the guess goes far. A few collinear magnetic orders are tried wherever a moment survives, and the relaxation keeps the starting symmetry unless such an order lowers it. All this is at 0 K, for perfectly ordered crystals, without zero-point energy, spin–orbit coupling, a Hubbard U or long-range dispersion forces."}, "values": {"volume_Å3_per_atom": 23.3, "density_g_per_cm3": 10.13, "formation_energy_eV_per_atom": -0.251, "band_gap_eV": 0.0, "magnetic_order": "none"}, "structure": {"cell": {"a": 6.539}, "sites": [["Au", "4a", 0, 0, 0], ["In", "8c", 0.25, 0.25, 0.25]], "relaxed_in": "PBEsol", "starting_structure": "a measured one from the Crystallography Open Database", "before_relaxation": {"space_group": "Fm-3m", "cell": {"a": 6.502}, "sites": [["Au", "4a", 0, 0, 0], ["In", "8c", 0.25, 0.25, 0.25]]}}, "measured": ["Measured at an unlisted temperature: a = 6.502 Å (Wyckoff, Crystal Structures, volume 1, 1963; COD 9009001). The relaxed volume is 1.7% larger."], "notes_on_the_results": {"notes": ["Relaxed AuIn₂: space group Fm-3m, 3 atoms in the primitive cell, 23.30 Å³ per atom, 10.13 g/cm³", "Neighbours: Au has 8 In at 2.83 Å [cube]. In has 4 Au at 2.83 Å and 6 In at 3.27 Å.", "Formation energy: −0.251 eV per atom, from fcc Au (space group Fm-3m) and tetragonal In (space group I4/mmm).", "Magnetism: no moments. No lower state came from starting with parallel spins.", "Band gap (PBEsol): none, so it is a metal. The density of states at the Fermi level, averaged over about 0.1 eV, is 0.34 per eV per atom."]}, "run_times": {"this_calculation": ["PBEsol single point, 4 runs (3 atoms): from 1 s (8×8×8 k-mesh, light settings) to 3 s (8×8×8 k-mesh, spin-polarised, light settings) on 4 vCPUs (AMD EPYC), summing to 7 s.", "PBEsol relaxation, 2 runs (3 atoms): 3 s (8×8×8 k-mesh, 5 steps) and 10 s (15×15×15 k-mesh, 4 steps) on 4 vCPUs (AMD EPYC).", "PBEsol single point with band energies (3 atoms, 9×9×9 k-mesh, bands at 108 k-points): 2 s on 4 vCPUs (AMD EPYC).", "Together these used 88 vCPU-seconds."]}}